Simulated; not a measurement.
{"formula": "Ag2MgSiS4", "space_group": "I-42m", "property": "lattice thermal conductivity", "of": {"temperature_K": 300}, "method": {"name": "the phonons' Boltzmann equation with three-phonon, four-phonon and isotope scattering, and wave-like tunnelling between branches, on forces from r²SCAN", "program": "The DFT code, phono3py 4.13 and FourPhonon 1.3, with our own scripts for the force constants", "known_error": "In our test of r²SCAN near 300 K on 7 crystals with such strongly damped phonons, it was typically a factor of 1.4 from the measured value, and mostly too low."}, "notes": ["The crystal is taken as perfectly ordered, and any mixing of its elements on one kind of site, as in a solid solution, would usually lower the conductivity, and greatly if their masses differ widely.", "The conductivity is a mean over directions, for the perfect lattice as it is at 0 K, whether or not that survives to this temperature.", "The force constants were fitted to the forces in 140 randomly displaced supercells, with Born charges found by perturbation theory with r²SCAN.", "The strongest bonds set the cubic forces' share, which says little of a loosely held atom.", "The carriers' medians are weighted by the heat that each mode carries, and that of the free path needn't be the product of the other two. These medians follow whichever modes still carry the heat, so more scattering can raise them.", "Branches are counted from the lowest at each wavevector.", "The phonons' mesh has 1,210 wavevectors, and a listed mode's share of the heat is that of all its equivalent wavevectors together. The modes nearest Γ also stand for the longer waves that the mesh misses, so their shares, and those of the lowest frequencies, depend on the mesh. The four-phonon rates are sampled at random, so the lifetime and share of a mode that is scattered mostly that way can be far off.", "Tunnelling between branches is in the conductivity, and is left out of the shares of the heat and of the medians.", "The grains' walls are taken to scatter every phonon. The values by axis within one grain have the bulk crystal's tunnelling.", "Wavevectors q are in the reciprocal axes of the conventional cell.", "The remaining notes are on the crystal's structure and ground state.", "r²SCAN puts Cu's and Ag's filled d levels too high, so such a compound's gap is typically 0.6 to 1.1 eV too narrow, and can close."], "caution": "Some of these results are doubtful; see the notes after them.", "values": {"conductivity_W_per_m_K": 1.2, "conductivity_by_axis_W_per_m_K": {"a": 1.4, "b": 1.4, "c": 0.74}, "isotopically_pure_conductivity_W_per_m_K": 1.2, "conductivity_in_100_nm_grains_W_per_m_K": 0.99, "conductivity_by_axis_within_one_100_nm_grain_W_per_m_K": {"a": 1.2, "b": 1.2, "c": 0.57}, "frequency_below_which_heat_is_carried_in_100_nm_grains_cm-1": {"50%": 82, "90%": 263}, "percent_of_heat_by_the_lowest_three_branches_in_100_nm_grains": 41, "lattice_thermal_diffusivity_mm2_per_s": 0.7, "isochoric_heat_capacity_MJ_per_m3_K": 1.69, "heat_carriers": {"median_free_path_nm": 4.1, "median_speed_km_per_s": 1.9, "median_lifetime_ps": 2.7, "percent_of_heat_capacity_that_carries_half_the_heat": 2.3}, "frequency_below_which_heat_is_carried_cm-1": {"50%": 44, "90%": 244}, "percent_of_heat_by_frequency_cm-1": {"0 to 50": 52, "50 to 100": 15, "100 to 150": 16, "150 to 200": 6, "200 to 250": 2, "250 to 300": 4, "300 to 350": 3, "over 350": 2}, "percent_of_heat_by_branch": {"1": 16, "2": 22, "3": 13, "4": 1, "5": 2, "6": 3, "7 to 24": 43}, "modes_that_carry_the_most_heat": [{"branch": 2, "at": "q = (1/11, 0, 0)", "equivalent_wavevectors": 4, "frequency_cm-1": 14, "speed_km_per_s": 2.4, "lifetime_ps": 68, "percent_of_heat": 5.9}, {"branch": 1, "at": "q = (1/11, 0, 1/5)", "equivalent_wavevectors": 8, "frequency_cm-1": 14, "speed_km_per_s": 1.6, "lifetime_ps": 57, "percent_of_heat": 3.7}, {"branch": 3, "at": "q = (1/11, 0, 0)", "equivalent_wavevectors": 4, "frequency_cm-1": 24, "speed_km_per_s": 3.7, "lifetime_ps": 16, "percent_of_heat": 3.2}, {"branch": 1, "at": "q = (1/11, 1/11, 0)", "equivalent_wavevectors": 4, "frequency_cm-1": 13, "speed_km_per_s": 1.6, "lifetime_ps": 87, "percent_of_heat": 2.7}, {"branch": 2, "at": "q = (1/11, 1/11, 0)", "equivalent_wavevectors": 4, "frequency_cm-1": 21, "speed_km_per_s": 2.5, "lifetime_ps": 28, "percent_of_heat": 2.3}, {"branch": 1, "at": "q = (1/11, 0, 0)", "equivalent_wavevectors": 4, "frequency_cm-1": 11, "speed_km_per_s": 1.7, "lifetime_ps": 46, "percent_of_heat": 2.0}, {"branch": 2, "at": "q = (0, 0, 1/5)", "equivalent_wavevectors": 2, "frequency_cm-1": 11, "speed_km_per_s": 1.9, "lifetime_ps": 74, "percent_of_heat": 2.0}, {"branch": 1, "at": "q = (0, 0, 1/5)", "equivalent_wavevectors": 2, "frequency_cm-1": 11, "speed_km_per_s": 1.9, "lifetime_ps": 74, "percent_of_heat": 2.0}], "heat_capacity_weighted_anharmonic_linewidth_percent_of_frequency": 5.2, "cubic_forces_at_classical_thermal_displacements_percent_of_harmonic": 21, "four_phonon_percent_of_heat_carrying_phonons_scattering": 26, "tunnelling_percent_of_conductivity": 18}, "structure": {"cell": {"a": 5.467, "c": 11.603}, "sites": [["Ag", "4d", 0, 0.5, 0.25], ["Mg", "2a", 0, 0, 0], ["Si", "2b", 0, 0, 0.5], ["S", "8i", 0.2238, 0.2238, 0.3916]], "relaxed_in": "r²SCAN", "starting_structure": "a calculated one, made by putting other elements into a structure from the Materials Project or the Crystallography Open Database and relaxing it with the learned potential PET-OMat"}, "ground_state": {"method": "r²SCAN", "program": "dft", "energy_above_hull_meV_per_atom": 29, "magnetic_order": "none"}, "notes_on_the_results": {"notes": ["The conductivity would be 33% higher without four-phonon scattering, and 1% higher in the relaxation-time approximation.", "Our own correction for the longest sound waves, which phono3py's mesh samples poorly, gives 10% of the conductivity.", "Tunnelling isn't calculated again for the mean values without four-phonon scattering, with one isotope of each element and in grains, but is held at 0.22 W/(m K).", "By the fitted force constants, the lowest optical mode at Γ is 51 cm⁻¹, moving the atoms mostly perpendicular to c, with 73% of its kinetic energy on Ag and 17% on S; and the lowest mode of the waves that double the cell, at q = (1/2, 0, 1/2), is 31 cm⁻¹, moving the atoms mostly perpendicular to c, with 84% of its kinetic energy on Ag and 13% on S. Under 40 cm⁻¹ the fit can be off by tens of cm⁻¹, and can hide a weak instability.", "At 300 K its phonons are strongly damped. Heat then also shifts their frequencies, which is left out, and can change the value by a third or more.", "A separate calculation of its harmonic spectrum, by frozen waves, found no imaginary mode at its own wavevectors."]}, "run_times": {"this_property": ["Drawing of randomly displaced supercells: 1 s on 4 vCPUs (AMD EPYC).", "r²SCAN single point, 78 runs: from 10 s (24 atoms, 9 k-points) to 58 s (40 atoms, 12 k-points) on 4 vCPUs, summing to 30 min.", "r²SCAN single point, 65 runs: from 6 s (32 atoms, 12 k-points) to 25 s (40 atoms, 12 k-points) on 16 vCPUs, summing to 15 min.", "r²SCAN single point (24 atoms, 12 k-points): 3 s on one H100 GPU.", "r²SCAN DFPT permittivity and Born charges with their ground state (8 atoms, 75 k-points, further k-points of its own for the field's response): 29 s on 4 vCPUs (AMD EPYC).", "phono3py and FourPhonon, phonon Boltzmann transport with three-phonon scattering and randomly sampled four-phonon processes, after a fit of force constants to given forces (8 atoms, 1,210 three-phonon q-points): 3.6 min on 16 vCPUs (Intel Xeon).", "Together these used 7.1 vCPU-hours and 3 s of an H100."]}}